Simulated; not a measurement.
{"formula": "C6H8CoO4", "space_group": "C2/c", "property": "Bader charges", "method": {"name": "r²SCAN+rVV10, with Bader's analysis of the density", "program": "our DFT code", "known_error": "In our tests on over 100 crystals, our DFT code's and VASP's mean charges of an element differed by 0.01 e in the median, and by about 0.3 e at most, in perchlorates, where our DFT code's match a calculation with all the electrons."}, "notes": ["Sites are numbered by element in the order of the structure's list, and are given only where an element's atoms differ by 0.05 e or more.", "A Bader charge is not an oxidation state: in a salt it's usually smaller, and in an alloy it also counts how the atoms share the space.", "Our own script averages the atoms' charges, and gives any maximum of the density on a bond between two like atoms of a non-metal or metalloid to those atoms.", "The remaining notes are on the crystal's structure and ground state.", "Without a U, the gap in r²SCAN+rVV10 of a compound with moments on an open d shell can be several times too narrow.", "r²SCAN+rVV10 can choose the wrong magnetic order, or give one to a crystal that really has none."], "caution": "The crystal's structure or ground state is in some doubt; see the notes after the results.", "structure": {"cell": {"a": 13.325, "b": 11.47, "c": 4.673, "beta": 109.17}, "sites": [["Co", "4e", 0, 0.0685, 0.25], ["H", "8f", 0.0775, 0.3452, 0.1387], ["H", "8f", 0.1156, 0.395, 0.8295], ["H", "8f", 0.1992, 0.4202, 0.2073], ["H", "8f", 0.2287, 0.2047, 0.2817], ["C", "8f", 0.1258, 0.1562, 0.8491], ["C", "8f", 0.1447, 0.3578, 0.0572], ["C", "8f", 0.2018, 0.2422, 0.0545], ["O", "8f", 0.099, 0.0672, 0.9729], ["O", "8f", 0.0936, 0.1755, 0.5695]], "relaxed_in": "r²SCAN+rVV10", "starting_structure": "a measured one from the Crystallography Open Database"}, "values": {"mean_charges_e": {"Co": 1.43, "H": 0.03, "C": 0.56, "O": -1.26}, "charges_of_unlike_sites_e": {"C1": 1.67, "C2": -0.03, "C3": 0.05}, "mean_basin_volumes_Å3": {"Co": 9.0, "H": 7.1, "C": 7.2, "O": 14.0}}, "ground_state": {"method": "r²SCAN+rVV10", "program": "our DFT code", "energy_above_hull_meV_per_atom": 110, "magnetic_order": "ferromagnetic", "kind_of_order_is_decided_in_this_method": false}, "notes_on_the_results": {"notes": ["The basins leave out 3% of the cell, where the density is under 0.001 electrons per bohr³.", "The remaining notes are on the crystal's structure and ground state.", "The magnetic order is undecided, since the lowest states are too close to rank with confidence."]}, "run_times": {"this_property": ["Our DFT code, r²SCAN+rVV10 single point with Bader charges (38 atoms, 144 k-points, spin-polarised): 58 s on 16 vCPUs (Intel Xeon)."]}}